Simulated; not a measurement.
{"formula": "PdCu6Ag", "space_group": "P4/mmm", "property": "optical response and colour of a metal", "method": {"name": "r²SCAN", "program": "dft", "known_error": "In our tests on 21 metals, its reflectance near 633 nm missed the measured one by 4 percentage points in the median, but by 19 to 28 in copper, TiN and AuAl₂, and in an earlier test by 38 in VN."}, "notes": ["The spectrum is that of independent particles, without local fields or spin–orbit coupling. The free electrons' damping isn't calculated, but taken as 0.1 eV. The transitions between bands are smeared by 0.1 eV, and their lifetimes, which would smooth peaks and dips, are left out.", "A reflectance is a flat surface's at normal incidence, and the colour is that of its mirror reflection in daylight. They and ε are means over polarisations. The film is free-standing and has that mean ε, and the sunlight is AM1.5G. The sphere is far smaller than the wavelength, and a value for a range is a mean over photon energy.", "r²SCAN puts the filled d bands of Cu too high, so any transitions from them begin too low, in a true metal by some tenths of an eV.", "The lowest plasmon is taken as the first energy at which ε₁ rises through zero with an ε₂ under 2, or under 5 if that zero is sharp."], "values": {"unscreened_plasma_energy_of_free_electrons_eV": 6.54, "polarisation_of_plasmon_and_onset": "none, as they are those of the mean ε", "lowest_plasmon_eV": null, "interband_onset_eV": null, "reflectance_percent": {"450 nm": 56, "550 nm": 66, "633 nm": 71, "650 nm": 72}, "permittivity_at_633_nm": {"ε1": -13, "ε2": 12}, "interband_ε2": {"0.5 eV": 68, "0.75 eV": 91, "1 eV": 28, "1.25 eV": 14, "1.5 eV": 13, "2 eV": 11, "3 eV": 8.3, "5 eV": 5.9}, "plasmonic_quality_−ε1/ε2_at_633_nm": 1.1, "colour_CIELAB": {"L*": 85, "a*": 1, "b*": 9, "C*": 9}, "sunlight_absorbed_by_an_opaque_piece_percent": 25, "daylight_through_a_10_nm_film_percent": 35, "width_of_hyperbolic_range_eV": 0.0, "absorption_of_a_small_sphere_in_water_um2_per_um3": {"400 to 700 nm": 24, "700 to 1350 nm": 3.1}, "mean_interband_ε2_from_800_to_2500_nm": 41}, "structure": {"cell": {"a": 3.705, "c": 7.371}, "sites": [["Pd", "1a", 0, 0, 0], ["Cu", "1c", 0.5, 0.5, 0], ["Cu", "1d", 0.5, 0.5, 0.5], ["Cu", "4i", 0, 0.5, 0.2454], ["Ag", "1b", 0, 0, 0.5]], "relaxed_in": "r²SCAN", "starting_structure": "a calculated one from the Alexandria database"}, "ground_state": {"method": "r²SCAN", "program": "dft", "energy_above_hull_meV_per_atom": 42, "magnetic_order": "none"}, "notes_on_the_results": {"notes": ["The free electrons' plasma energy is 6.54 eV (6.6 across c and 6.5 along c). The mean ε₁ first rises through zero at 8.74 eV, but with an ε₂ of 2.3 that is too damped to count as a plasmon. With such a loss a zero counts only if its width is under a fifth of its energy, and this one's width is more than that energy. The mean ε has no plasmon up to 24 eV.", "The mean ε₂ of the transitions between bands is already over 1 at 0.3 eV, the lowest energy that is looked at, so no onset is given.", "The absorption of a small sphere of it in water has no strong, clear peak between 0.5 and 5 eV, but rises to 79 μm² per μm³ by 5 eV. The sphere's plasmon needs ε₁ near −3.5 and a small ε₂."]}, "run_times": {"this_property": ["r²SCAN single point with independent-particle optics (8 atoms, 576 k-points, 116 bands, k·p interpolation between the k-points): 88 s on 4 vCPUs (AMD EPYC)."]}}